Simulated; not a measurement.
{"formula": "Ce7Rh3", "space_group": "P6_3mc", "property": "phonon-limited electrical resistivity", "method": {"name": "An attempt at harmonic phonons and their coupling to each spin's electrons by linear response in PBEsol, without spin–orbit coupling", "program": "dft", "known_error": "It leaves out magnons and disorder of the spins, and in our tests it gave 0.24 to 0.79 times the measured resistivities of seven magnets that are ordered at 300 K, and Fe's current a polarisation of 21%, against 77% measured in a film (arXiv:2412.20531), but no crystal in those tests has f electrons among its bands."}, "notes": ["It's in PBEsol since we don't run r²SCAN's linear response on magnets.", "The remaining notes are on the crystal's structure and ground state.", "r²SCAN leaves the 4f electron of trivalent Ce at the Fermi level, which can make an insulator a metal. A partly filled 4f shell has several states in r²SCAN, and a calculation can end in one that is up to 0.1 eV per atom above the lowest.", "r²SCAN can give a metal moments that are too large, or that the real one lacks, and can choose the wrong order."], "values": {"resistivity_300K_microohm_cm": null}, "structure": {"cell": {"a": 9.817, "c": 6.454}, "sites": [["Ce", "2b", "1/3", "2/3", 0], ["Ce", "6c", 0.1252, 0.8748, 0.242], ["Ce", "6c", 0.4637, 0.5363, 0.5252], ["Rh", "6c", 0.1866, 0.8134, 0.7651]], "relaxed_in": "r²SCAN", "starting_structure": "a calculated one from the Materials Project"}, "measured": ["The measured Curie temperature is 6.8 K (quoted by Tsutaoka et al., Acta Physica Polonica B, 2003)."], "ground_state": {"method": "r²SCAN", "program": "dft", "energy_above_hull_meV_per_atom": 0, "magnetic_order": "ferromagnetic"}, "notes_on_the_results": {"notes": ["No value is given. PBEsol loses its moments, so the response would be of another state than the ground state's. Either state may be the real one. PBEsol treats the f electrons of Ce as ordinary band electrons, which is wrong where they are nearly localised."]}, "run_times": {"this_property": ["PBEsol single point, 2 runs (20 atoms): 84 s (36 k-points, spin-polarised) and 2.0 min (243 k-points) on 4 vCPUs (Intel Xeon).", "PBEsol single point (20 atoms, 243 k-points, spin-polarised): 46 s on 16 vCPUs (Intel Xeon).", "PBEsol relaxation, 2 runs (20 atoms): 8 s (112 k-points, 2 steps) and 3.4 min (96 k-points, spin-polarised, 10 steps) on 16 vCPUs.", "Together these used 82 vCPU-minutes."]}}